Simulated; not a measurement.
{"formula": "Zn2TiO4", "space_group": "P4_322", "property": "relaxed structure and formation energy", "method": {"name": "r²SCAN", "program": "dft", "known_error": "On oxides and halides in our tests, it missed measured formation enthalpies by 0.07 eV per atom and volumes by 1% on average. Its competing phases and elements may have used one too. Put on one zero, their energies agreed within 0.13 meV per atom in nine of ten, but about one magnetic run in fifty ended in another state."}, "notes": ["A learned potential took the relaxation's first steps, and DFT finished it. No distortion of lower symmetry was looked for, except any that an order of spins or orbitals brings, so the crystal may be unstable against one.", "The hull is built from a list of measured and predicted phases of these elements, in the same method. Most of those were relaxed by a learned potential and then loosely by DFT, which in a few left the potential's cell as it was.", "In our tests the cohesive energies of 22 transition metals missed by 0.4 eV per atom on average, and a compound carries its elements' errors in proportion.", "A label such as Zn1 counts that element's sites, in the structure's order.", "The formation energy is relative to hcp Zn, ω-Ti (lower in r²SCAN than its usual form) and O₂ molecules.", "The gap in r²SCAN is typically 20 to 30% too narrow, by our tests."], "values": {"formation_energy_eV_per_atom": -2.358, "energy_above_hull_meV_per_atom": 13, "cohesive_energy_eV_per_atom": 5.07, "band_gap_eV": 2.79, "gap_is_direct": true, "least_direct_gap_eV": 2.79, "density_g_per_cm3": 5.34, "volume_Å3_per_atom": 10.77, "magnetic_order": "none", "dimensions_of_bonding": 3, "is_polar": false, "nearest_neighbours_Å": {"Ti–O": 1.91, "Zn–O": 1.97}, "neighbours": {"Zn1": "6 O (2 at 2.06, 2 at 2.11 and 2 at 2.15 Å) [ZnO₆ octahedron, angles 81 to 101°]", "Zn2": "4 O at 1.97 Å [ZnO₄ tetrahedron]", "Ti": "6 O (2 at 1.91, 2 at 1.96 and 2 at 2.05 Å) [TiO₆ octahedron, angles 81 to 96°]", "O1": "1 Ti at 1.91 Å and 3 Zn (1 at 1.97, 1 at 2.06 and 1 at 2.11 Å)", "O2": "2 Ti at 1.96 and 2.05 Å and 2 Zn at 1.97 and 2.15 Å"}, "shortest_distances_of_other_pairs_Å": {"Zn–Zn": 2.94, "Zn–Ti": 2.97, "Ti–Ti": 3.06}, "lowest_mixture_of_other_formulas": [{"formula": "Zn2Ti3O8", "space_group": "P4_332", "share_of_atoms": 0.619, "formation_energy_eV_per_atom": -2.822, "structure_is_from": "the Materials Project"}, {"formula": "ZnO", "space_group": "P6_3mc", "share_of_atoms": 0.381, "formation_energy_eV_per_atom": -1.636, "structure_is_from": "the Materials Project"}], "energy_above_that_mixture_meV_per_atom": 13}, "measured": ["Measured at an unlisted temperature: a = 5.993 Å and c = 8.427 Å (Marin et al., Journal of Solid State Chemistry 113, 413, 1994; COD 1544334). The relaxed volume is 0.4% smaller. In the measured cell, the relaxed fractional coordinates put every atom within 0.09 Å of its measured place.", "Measured on Zn2TiO4 (spinel, Fd-3m): density 5.12 g/cm³.", "Measured: formation enthalpy -1649.8 kJ/mol (tetragonal, 298 K).", "Measured: formation enthalpy -1649.8 kJ/mol, or -2.4427 eV/atom (tetragonal, 298 K).", "Measured on Zn2TiO4 (cubic inverse spinel, Fd-3m): optical gap 3.44 eV (direct Tauc plot, phase assigned within multiphase powder, diffuse reflectance Tauc plot).", "Measured on Zn2TiO4 (cubic inverse spinel, Fd-3m): optical gap 3.56 eV (direct Tauc plot, phase assigned within multiphase powder, diffuse reflectance Tauc plot).", "Measured: volume 10.81 Å³/atom (diffraction)."], "structure": {"cell": {"a": 5.999, "c": 8.38}, "sites": [["Zn", "4a", 0, 0.2432, 0], ["Zn", "4c", 0.2534, 0.2534, 0.625], ["Ti", "4b", 0.5, 0.2376, 0], ["O", "8d", 0.0244, 0.2646, 0.2503], ["O", "8d", 0.265, 0.4844, 0.0168]], "relaxed_in": "r²SCAN", "before_relaxation": {"source": "a measured one from the Crystallography Open Database", "space_group": "P4_322", "cell": {"a": 5.993, "c": 8.427}, "sites": [["Zn", "4a", 0, 0.258, 0], ["Zn", "4c", 0.2545, 0.2545, 0.625], ["Ti", "4b", 0.5, 0.2361, 0], ["O", "8d", 0.0307, 0.2648, 0.2496], ["O", "8d", 0.2551, 0.4867, 0.0173]]}}, "notes_on_the_results": {"notes": ["Through its 6 O, Zn1 shares edges with 2 Zn and 4 Ti, and corners with 6 Zn (Zn–O–Zn 118 to 121°). Through its 4 O, Zn2 shares corners with 6 Zn (Zn–O–Zn 118 to 121°) and 6 Ti. Through its 6 O, Ti shares edges with 4 Zn and 2 Ti, and corners with 6 Zn.", "Another structure of this formula, one from the Materials Project in space group C2, lies 4 meV per atom above the crystal, which counts as a tie, and has nearly the same volume.", "The relaxed crystal is itself among the listed phases, one from the Materials Project, and the Materials Project or the COD lists a sample in its space group.", "No moments survive from a start with parallel spins.", "The band gap is direct, at Γ."]}, "run_times": {"relaxation_and_ground_state": ["r²SCAN single point, 2 runs (28 atoms): 26 s (36 k-points, spin-polarised) and 37 s (150 k-points) on 4 vCPUs.", "r²SCAN relaxation (28 atoms, 36 k-points, 6 steps): 45 s on 4 vCPUs (Intel Xeon Platinum 8488C).", "r²SCAN single point with band energies (28 atoms, 36 k-points, bands at 64 k-points): 12 s on 16 vCPUs (AMD EPYC).", "r²SCAN single point with band energies (28 atoms, 36 k-points, bands at 14 k-points): 26 s on 4 vCPUs (Intel Xeon Gold 6455B).", "Together these used 12 vCPU-minutes."]}}